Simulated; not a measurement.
{"material": "amorphous SiO₂/largely crystalline HfO₂ with an oxide layer of 50% Li and 50% Mg", "family": "dipole layers between amorphous silica and largely crystalline hafnia", "design": {"dopant": "Li", "codopant": "Mg", "share": 50}, "added_cations_1e14_per_cm2": {"Li": 3.63, "Mg": 3.63}, "method": "Learned potentials made this structure. NEP89 quenched the two films, and PET-MAD relaxed them, and then, with every mass set to 25 u, melted the middle of the stack at 5000 K, held it at 3200 K for 4.5 ps, cooled it to 1400 K in 9 ps and then to 100 K, and relaxed it. r²SCAN at 500 eV (PAW, Γ point, dipole correction) then relaxed it for up to 12 steps, towards 0.12 eV/Å. Atoms tagged 0 stayed where the potentials put them, and those tagged 2 moved as one body. The undoped stacks' and crystalline oxides' values were calculated beforehand in the DFT code, with the same PAW files. A threshold shift is the vacuum step of a blank, which is the same stack with a layer of HfO₂, less this stack's.", "check_against_measurements": "This method missed its check: for six elements, differences between mean shifts were 0.32 V off, where 0.25 was allowed and predicting no change gives 0.44. That supports a large change's direction, and not its size. The other quantities are unchecked. No measured shift was compared for Li.", "limits": "There is no silicon channel, gate metal or fixed charge, and the layer was put at the interface by hand. The potentials have no explicit long-range electrostatics. PET-MAD's energies favour large dipoles more than r²SCAN's do, so it probably exaggerates differences between layers. The slab's free faces can set its gap. The melt's height is fixed by an assumed volume for each oxide, which the added thickness mostly repeats.", "note": "This is one small glass. Its step scatters from glass to glass by 0.6 to 1.2 V, depending on the layer, so only the mean of many is a prediction. A state's shares are as the DFT code divides it among the atoms, and another division would give other shares.", "zero_of_the_shifts": "The blank only adds HfO₂ to HfO₂, which should shift nothing, yet its vacuum step lies 0.26 ± 0.05 V from that of the stack with no layer, for an unknown cause. So the zero of these shifts is unsure by about that much, and those from the blank were mostly more negative than the measured ones.", "threshold_shift_of_all_cells_V": {"mean": -0.678, "standard_error": 0.085, "cells": 128, "mean_from_the_stack_with_no_layer": -0.414}, "r2SCAN": {"vacuum_step_hafnia_less_silica_eV": -0.323, "slab_gap_eV": 4.268, "highest_filled_state_shares": {"O": 0.93, "Si": 0.05, "Hf": 0.01, "Mg": 0.0, "Li": 0.01}, "lowest_empty_state_shares": {"O": 0.42, "Si": 0.01, "Hf": 0.56, "Mg": 0.0, "Li": 0.0}, "threshold_shift_V": -0.966, "largest_force_left_eV_per_angstrom": 0.968, "dopants": {"Li": {"effective_coordination_number": 2.77, "oxygen_bond_angstrom": 1.948, "share_of_its_oxygens_on_Si": 1.0, "share_of_its_oxygens_on_Hf": 0.2}, "Mg": {"effective_coordination_number": 4.02, "oxygen_bond_angstrom": 1.998, "share_of_its_oxygens_on_Si": 0.79, "share_of_its_oxygens_on_Hf": 0.36}}, "Si_O_Si_bridges": 41, "oxygens_on_one_Si": 14, "O_O_bonds": 0}, "structure_from_the_learned_potentials": {"cell_angstrom": [10.5, 10.5, 27.0], "elements": "O O O Si O Si Si Si Si O O O Si O O Si O O Si O Si O O Si O Si O Si O Si O O O O O Si O O Si O Si O O O O O O Si O O O O O O O Si O Si Si Si Si O Si O O O O O Si O O O O Hf O Hf Hf O O O O O O O O O Hf Hf O O O Hf O Hf O O O O Hf O Hf O O O Hf O Hf Hf O O O O Hf Hf Hf O Hf Hf O Hf O O O Hf Hf Hf O O O Hf O Hf O O O O O O O O Hf O O O Mg O O Mg O Li Li Mg O Li O Mg O Li", "tags": "10100111100101111100001100001000111111010101001000010001111010110101010022122122122221112121112222212211211121221221111211112212122111212111122211111111111111", "positions_angstrom": [[2.28, 5.097, 10.46], [8.64, 5.703, 7.382], [2.028, 9.718, 8.901], [5.654, 4.928, 6.572], [6.681, 10.021, 8.681], [5.827, 0.91, 8.947], [0.209, 8.004, 12.998], [2.248, 6.405, 11.477], [1.414, 4.71, 9.12], [6.353, 4.644, 8.018], [8.553, 8.902, 7.264], [3.504, 1.303, 14.365], [1.719, 0.686, 8.363], [5.404, 10.464, 11.731], [7.196, 2.709, 16.13], [9.254, 9.946, 11.276], [4.33, 0.645, 9.512], [9.853, 0.843, 11.901], [2.967, 1.622, 5.794], [2.766, 3.223, 5.483], [8.082, 9.222, 8.761], [2.188, 3.916, 7.852], [7.77, 7.871, 9.569], [3.507, 2.62, 13.36], [8.873, 7.211, 5.235], [7.969, 4.474, 8.229], [9.904, 9.843, 5.223], [2.728, 4.519, 6.436], [9.415, 3.321, 12.103], [0.227, 0.651, 5.764], [0.451, 7.987, 6.604], [4.494, 1.259, 5.3], [7.256, 1.269, 18.258], [9.13, 10.2, 9.619], [8.099, 4.153, 9.783], [2.73, 8.338, 9.231], [1.173, 1.56, 9.558], [9.243, 1.708, 14.396], [8.563, 2.838, 5.841], [4.832, 2.456, 12.304], [8.208, 5.837, 5.811], [6.494, 1.77, 10.16], [2.876, 1.287, 7.388], [7.9, 9.4, 11.879], [8.455, 3.114, 7.455], [5.592, 3.574, 5.707], [1.001, 6.51, 12.566], [9.53, 8.482, 6.05], [0.432, 0.506, 7.379], [6.58, 5.996, 5.764], [1.726, 0.815, 5.102], [1.953, 7.57, 10.388], [4.114, 5.325, 6.698], [0.811, 6.047, 8.39], [7.326, 1.817, 5.426], [9.377, 4.294, 10.766], [3.86, 8.686, 14.204], [4.055, 10.18, 10.815], [4.433, 7.299, 13.577], [1.43, 6.865, 7.138], [6.001, 1.543, 11.73], [1.761, 5.754, 5.987], [8.938, 1.911, 12.865], [0.102, 3.947, 9.736], [8.563, 4.352, 5.155], [3.615, 6.657, 12.28], [5.712, 1.647, 7.539], [4.18, 8.695, 9.979], [5.797, 2.002, 5.968], [10.266, 8.676, 11.497], [2.737, 7.598, 7.769], [9.898, 2.016, 5.46], [8.517, 2.999, 20.085], [9.991, 9.998, 21.47], [4.928, 0.992, 17.17], [9.992, 2.998, 21.47], [2.153, 8.248, 20.366], [4.945, 8.499, 17.124], [0.786, 4.746, 21.837], [3.266, 6.498, 20.082], [1.557, 4.748, 18.239], [5.987, 6.5, 19.888], [8.845, 1.249, 21.898], [3.594, 4.748, 21.896], [8.515, 6.501, 20.086], [3.776, 3.92, 14.274], [5.909, 2.954, 17.659], [3.224, 8.006, 16.179], [0.786, 8.249, 21.84], [3.927, 6.261, 17.476], [5.986, 9.998, 19.889], [6.104, 10.024, 17.753], [1.863, 6.418, 16.03], [0.753, 6.556, 17.731], [0.74, 2.997, 19.882], [6.035, 1.248, 21.845], [3.269, 2.998, 20.081], [8.846, 8.25, 21.898], [4.74, 2.997, 21.472], [5.713, 4.76, 16.437], [7.404, 1.25, 20.374], [3.593, 1.249, 21.895], [7.363, 1.65, 12.58], [2.037, 8.203, 18.112], [7.405, 4.749, 20.372], [8.264, 4.939, 14.31], [5.853, 6.512, 17.641], [0.745, 9.954, 17.668], [0.737, 9.997, 19.883], [2.352, 9.983, 16.294], [0.738, 6.499, 19.883], [8.847, 4.751, 21.897], [8.669, 8.241, 16.742], [7.402, 8.25, 20.375], [2.156, 4.747, 20.366], [10.048, 8.286, 18.163], [3.472, 4.787, 16.042], [3.13, 1.425, 16.352], [7.179, 4.773, 18.279], [4.737, 9.998, 21.473], [7.418, 10.009, 16.245], [9.534, 3.448, 16.776], [4.252, 6.444, 14.941], [8.05, 4.691, 16.244], [2.154, 1.249, 20.366], [9.991, 6.499, 21.469], [9.531, 6.26, 16.707], [6.035, 4.748, 21.842], [1.069, 8.953, 13.845], [4.738, 6.497, 21.472], [5.99, 2.998, 19.888], [8.652, 1.236, 16.331], [7.186, 6.873, 16.05], [9.262, 7.364, 13.5], [3.593, 8.248, 21.894], [1.816, 2.991, 16.087], [0.786, 1.249, 21.837], [10.036, 1.173, 17.786], [5.987, 7.451, 13.081], [7.263, 8.229, 18.268], [0.692, 2.934, 17.729], [3.265, 9.999, 20.082], [8.514, 9.999, 20.086], [6.034, 8.248, 21.847], [1.458, 1.341, 11.455], [2.157, 2.701, 12.524], [2.734, 10.374, 11.622], [7.376, 6.661, 14.14], [1.996, 1.247, 18.198], [6.381, 9.317, 12.92], [9.874, 1.519, 8.92], [8.455, 7.479, 11.377], [9.278, 5.73, 11.405], [5.944, 8.126, 9.745], [9.88, 9.794, 16.144], [9.831, 5.375, 13.303], [3.966, 3.209, 17.266], [2.623, 9.998, 13.703]]}, "structure_after_r2SCAN": {"cell_angstrom": [10.5, 10.5, 27.0], "elements": "O O O Si O Si Si Si Si O O O Si O O Si O O Si O Si O O Si O Si O Si O Si O O O O O Si O O Si O Si O O O O O O Si O O O O O O O Si O Si Si Si Si O Si O O O O O Si O O O O Hf O Hf Hf O O O O O O O O O Hf Hf O O O Hf O Hf O O O O Hf O Hf O O O Hf O Hf Hf O O O O Hf Hf Hf O Hf Hf O Hf O O O Hf Hf Hf O O O Hf O Hf O O O O O O O O Hf O O O Mg O O Mg O Li Li Mg O Li O Mg O Li", "tags": "10100111100101111100001100001000111111010101001000010001111010110101010022122122122221112121112222212211211121221221111211112212122111212111122211111111111111", "positions_angstrom": [[2.385, 5.033, 10.353], [8.64, 5.703, 7.382], [2.091, 9.735, 8.899], [5.654, 4.928, 6.572], [6.681, 10.021, 8.681], [5.958, 0.94, 8.923], [0.805, 8.05, 12.989], [2.471, 6.336, 11.327], [1.422, 4.701, 9.079], [6.353, 4.644, 8.018], [8.553, 8.902, 7.264], [4.134, 1.217, 14.0], [1.719, 0.686, 8.363], [5.696, 10.408, 11.606], [7.88, 2.521, 15.765], [9.475, 9.785, 11.297], [4.479, 0.758, 9.53], [10.075, 0.76, 11.717], [2.967, 1.622, 5.794], [2.766, 3.223, 5.483], [8.082, 9.222, 8.761], [2.188, 3.916, 7.852], [7.751, 7.882, 9.615], [3.93, 2.578, 13.084], [8.873, 7.211, 5.235], [7.969, 4.474, 8.229], [9.904, 9.843, 5.223], [2.728, 4.519, 6.436], [9.512, 3.197, 11.833], [0.227, 0.651, 5.764], [0.451, 7.987, 6.604], [4.494, 1.259, 5.3], [8.02, 1.041, 17.819], [9.215, 10.06, 9.647], [8.124, 4.354, 9.804], [2.85, 8.383, 9.184], [1.249, 1.564, 9.582], [9.827, 1.633, 14.124], [8.563, 2.838, 5.841], [5.183, 2.491, 11.977], [8.208, 5.837, 5.811], [6.845, 1.73, 10.047], [2.876, 1.287, 7.388], [8.172, 9.294, 12.047], [8.455, 3.114, 7.455], [5.592, 3.574, 5.707], [1.33, 6.454, 12.485], [9.53, 8.482, 6.05], [0.432, 0.506, 7.379], [6.58, 5.996, 5.764], [1.726, 0.815, 5.102], [2.129, 7.555, 10.333], [4.114, 5.325, 6.698], [0.811, 6.047, 8.39], [7.326, 1.817, 5.426], [9.445, 4.394, 10.752], [4.719, 8.635, 13.706], [4.302, 10.177, 10.728], [4.966, 7.158, 13.065], [1.43, 6.865, 7.138], [6.335, 1.469, 11.594], [1.761, 5.754, 5.987], [9.208, 1.845, 12.68], [0.104, 3.985, 9.673], [8.563, 4.352, 5.155], [3.943, 6.547, 11.935], [5.712, 1.647, 7.539], [4.343, 8.722, 9.846], [5.797, 2.002, 5.968], [10.581, 8.638, 11.61], [2.737, 7.598, 7.769], [9.898, 2.016, 5.46], [9.288, 2.785, 19.631], [10.762, 9.784, 21.016], [5.728, 0.803, 16.695], [10.764, 2.784, 21.016], [2.924, 8.034, 19.913], [5.655, 8.343, 16.67], [1.558, 4.532, 21.383], [4.037, 6.284, 19.628], [2.393, 4.545, 17.725], [6.758, 6.286, 19.434], [9.616, 1.036, 21.444], [4.365, 4.534, 21.442], [9.286, 6.288, 19.632], [4.332, 3.877, 13.957], [6.632, 2.744, 17.226], [3.933, 7.863, 15.778], [1.557, 8.035, 21.386], [4.65, 6.14, 17.034], [6.757, 9.785, 19.435], [6.883, 9.782, 17.309], [2.554, 6.286, 15.594], [1.453, 6.35, 17.275], [1.511, 2.784, 19.428], [6.806, 1.034, 21.391], [4.04, 2.785, 19.628], [9.617, 8.037, 21.445], [5.511, 2.783, 21.018], [6.365, 4.613, 15.886], [8.175, 1.036, 19.92], [4.364, 1.035, 21.441], [7.614, 1.509, 12.572], [2.762, 8.004, 17.664], [8.176, 4.536, 19.918], [8.621, 4.682, 13.979], [6.6, 6.372, 17.226], [1.452, 9.759, 17.206], [1.508, 9.783, 19.429], [3.118, 9.811, 15.892], [1.509, 6.285, 19.429], [9.618, 4.537, 21.443], [9.407, 8.063, 15.966], [8.173, 8.036, 19.921], [2.927, 4.533, 19.913], [10.758, 8.058, 17.471], [4.038, 4.601, 15.79], [3.891, 1.236, 15.998], [7.852, 4.561, 17.812], [5.508, 9.784, 21.019], [8.136, 9.775, 15.758], [10.248, 3.137, 16.402], [4.925, 6.306, 14.469], [8.809, 4.444, 15.927], [2.926, 1.035, 19.912], [10.762, 6.285, 21.016], [10.295, 5.884, 16.206], [6.806, 4.534, 21.388], [1.997, 8.814, 13.629], [5.509, 6.283, 21.018], [6.761, 2.784, 19.434], [9.388, 1.056, 16.009], [7.812, 6.675, 15.623], [10.092, 7.56, 13.978], [4.364, 8.034, 21.44], [2.553, 2.786, 15.702], [1.557, 1.036, 21.384], [10.796, 0.958, 17.473], [6.469, 6.954, 12.417], [7.994, 8.015, 17.803], [1.436, 2.706, 17.332], [4.036, 9.785, 19.628], [9.286, 9.786, 19.632], [6.805, 8.034, 21.393], [1.677, 1.268, 11.452], [2.521, 2.658, 12.383], [2.994, 10.351, 11.547], [6.845, 5.552, 14.181], [2.752, 1.05, 17.77], [6.583, 9.358, 13.055], [9.902, 1.485, 9.322], [8.261, 7.382, 11.465], [9.429, 5.795, 11.494], [5.931, 7.592, 10.047], [10.614, 9.766, 15.669], [10.151, 5.642, 13.374], [4.693, 3.022, 16.922], [3.346, 9.999, 13.437]]}, "run_times": ["melt and quench of 2 cells with the learned potential PET-MAD, 64 runs (158 atoms): 2,810 to 4,881 s each on 4 vCPUs (AMD EPYC, Intel Xeon).", "r²SCAN relaxation, 128 runs (158 atoms): 86 to 916 s each on 16 vCPUs (AMD EPYC, Intel Xeon).", "HSE06 single point, 4 runs (158 atoms): 367 to 1,049 s each on 16 vCPUs (AMD EPYC, Intel Xeon)."]}